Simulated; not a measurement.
{"formula": "YbNb3O6", "space_group": "P6_322", "property": "band gap", "method": {"name": "HSE06, without phonons or spin–orbit coupling", "program": "dft", "known_error": "We have no test on such magnets, and in our tests on 44 magnetic insulators of 3d metals HSE06 missed the measured gap by 0.7 eV on average."}, "notes": ["HSE06 with spin–orbit coupling isn't set up here for magnets.", "Spin–orbit coupling, which is left out, splits a partly filled f shell, and may change this gap markedly.", "The remaining notes are on the crystal's structure and ground state.", "r²SCAN binds trivalent Yb too weakly, by about 0.6 eV for each Yb atom beyond its usual error, and divalent YbCl₂ by 0.4, in our tests against measurement. It also puts Yb's filled 4f levels too high, which narrows the gap of a compound of divalent Yb or closes it.", "r²SCAN can give a metal moments that are too large, or that the real one lacks, and can choose the wrong order."], "caution": "The crystal's structure or ground state is in some doubt; see the notes after the results.", "structure": {"cell": {"a": 5.073, "c": 11.503}, "sites": [["Yb", "2c", "1/3", "2/3", 0.25], ["Nb", "6g", 0.3304, 0, 0], ["O", "12i", 0.0059, 0.3403, 0.3888]], "relaxed_in": "r²SCAN", "starting_structure": "a guess, made by putting other elements into another crystal's structure, and relaxing or resizing it with learned potentials"}, "values": {"band_gap_eV": 0.15, "gap_type": "indirect", "valence_top_at": "Γ", "conduction_bottom_at": "A", "least_direct_gap_eV": 0.21, "least_direct_gap_at": "Γ", "band_gap_with_spin_orbit_eV": null, "sizes_of_the_largest_moments_within_atomic_spheres_μB": {"Yb": 0.95}}, "ground_state": {"method": "r²SCAN", "program": "dft", "energy_above_hull_meV_per_atom": 0, "band_gap_eV": 0.0, "band_gap_with_spin_orbit_eV": 0.0, "magnetic_order": "antiferromagnetic", "kind_of_order_is_decided_in_this_method": false}, "notes_on_the_results": {"notes": ["At their nearest, the two edges' k-points lie 0.27 Å⁻¹ apart.", "The remaining notes are on the crystal's structure and ground state.", "The magnetic order is undecided, since the lowest states are too close to rank with confidence.", "With an open 4f shell on Yb, the crystal may really have a gap: in our tests r²SCAN left none in NaYbS₂, to which HSE06 gave 2.2 eV."]}, "run_times": {"this_property": ["HSE06 single point with band energies, 3 runs (20 atoms, 81 k-points, spin-polarised): from 81 min to 2.0 h (both of those: bands at 9 k-points) on 16 vCPUs (Intel Xeon), summing to 5.1 h.", "PBEsol+U single point (20 atoms, 12 k-points, spin-polarised): 70 s on 4 vCPUs (Intel Xeon).", "HSE06 single point (20 atoms, 81 k-points, spin-polarised): 52 min on 16 vCPUs (Intel Xeon).", "Together these used 95 vCPU-hours."]}}